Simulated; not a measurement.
{"what": "The least recoil energy that knocks GeHO off a surface, as in sputtering and in the ion step of plasma atomic layer etching", "surface": "Si₀.₅Ge₀.₅(100)-(2×1), with one H on each dimer atom, then modified (added O: 16 in the cell, or 13.1 per nm²)", "kick": "It's given to the group GeHO, led by its Ge, with ligands that it shared with its neighbours, along the outward normal. All its atoms get the same velocity, whereas a real collision usually hits one. Of a recoil of the Ge alone, only 81% would be the motion of the group as a whole, so its threshold could be quite different.", "series": "Other records change the material, its ending, the modifier, its coverage, the kicked atoms or the angle.", "method": "Born–Oppenheimer molecular dynamics in plane-wave PAW DFT, with r²SCAN in VASP, a cutoff of 400 eV and no dipole correction. It has a shifted 2×2 mesh, Gaussian smearing of 0.08 eV, whose free energy it follows, and the PAW files Ge, H, O and Si.", "search": "The kicked atoms are given one common velocity, and the rest start still, at 0 K. Velocity Verlet moves them on VASP's forces, with no thermostat and a time step that keeps each move under about 0.1 Å. As bonds stretch, the electrons are solved again from spin-polarised starts, and a lower state is taken. A trial near the threshold then goes back to about where that state became the lower. The energy that it still gains is added to the outward motion of the kicked atoms and their ligands. A trial ends once the leading atom has turned back, or has come clear, with whatever it carries, by 2.5 Å more than the covalent radii's sum and at least 4 Å, or by 0.8 Å less once it's over the whole slab and pulled by under 0.2 eV/Å. One that does neither in 1.6 ps or 700 steps, or that nears the slab's next image, counts as not leaving. One that is clear counts as leaving if it has energy to spare. That is its kinetic energy along the normal, less the binding that remains and the numerical drift of the total energy, of which a hot molecule, or one with atoms that weren't kicked, is charged only its rise's share. The binding comes from the slab and the fragment calculated apart, each neutral and as it stands. Kicks are tried until one that takes it off and one that doesn't lie within 6%. That assumes that a stronger kick never does less, which can fail where the atom runs into others or can take them with it.", "limits": "This is one site and one direction, and counts only the first flight. What leaves is taken to be neutral, and the electrons stay in their lowest state that was found. Their total spin is free to change, which a real flight may be too quick for, and would then cost more. There are no vibrations, which would spread the threshold, and no spin–orbit coupling, which would lower it for a heavy open-shell atom. It isn't the ion energy at which sputtering begins, since an ion passes on only part of its energy, and that has to be turned outwards.", "check_against_measurements": "Three thresholds in r²SCAN were checked against electron-beam damage. A threshold's largest part is the energy to free an atom, which was checked by 24 elements' cohesive energies, without zero-point or spin–orbit terms. In r²SCAN those are a mean of 0.36 eV (6%) off, and the differences between elements 0.51 eV (25%), of which 94% have the right sign. The three thresholds meet the marks that were set beforehand, and those differences miss theirs, of 20%. Neither check has a surface of this sort, so it's unchecked.", "slab": "Ge₂₈H₂₄O₁₆Si₂₈, over 122 Å². The slab was cut from the bulk crystal, with 7 atomic layers and an H-capped back. The lowest 2 layers and their H are held. Of the surface before its modification: The alloy is one random arrangement, with each layer half Ge and every dimer Si–Ge, whereas Ge gathers at a real face. The modified layer is the lowest, in r²SCAN+rVV10 in our DFT code, of those that learned potentials proposed after 17,257 trial structures. A plasma leaves a layer that is less ordered, and often thicker. Its lattice is r²SCAN+rVV10's, from our DFT code. Its free atoms were relaxed in r²SCAN in VASP, to a largest force of 0.04 eV/Å.", "threshold_in_r²SCAN": {"no_threshold": "The search was stopped unfinished, for want of computing time. A kick of 13.52 eV took the Ge off, as GeH. One of 11.44 eV didn't."}, "the_kicked_atoms": {"about": "In r²SCAN, before the kick. Bonds are judged by distance, up to 1.25 times the covalent radii's sum, but none is counted between a compound's cations, and only one for an H on a non-metal. Bader's charges scatter by about 0.1 e between like atoms, and divide a bond between the host's own atoms unreliably.", "kicked_mass_Da": 89.6, "depth_of_the_Ge_under_the_highest_atom_Å": 3.53, "bonds_to_the_rest_Å": {"Ge–Ge": [2.51, 2.54], "O–Si": [1.61]}, "bonds_within_the_group_Å": {"Ge–H": [1.54], "Ge–O": [1.81]}, "in_the_way": "Going straight, a kicked Ge would pass 2.69 Å from Si 81. They're 3.20 Å apart at rest, and their covalent radii sum to 2.31.", "Bader_charges_e": {"the_kicked_Ge": 0.89, "the_whole_group": -0.82, "mean_of_the_atoms_that_hold_it": {"Ge": 0.23, "Si": 3.22}}, "the_slab's_gap_on_these_k_points_eV": 1.45}, "frozen_removal_energy": {"about": "The energy to take the kicked atoms far away with every atom frozen, theirs and the slab's, as single points on the r²SCAN structure. The slab and the free atoms are each neutral, and each the lowest that a few starting spins led to. The other methods start from r²SCAN's electronic states, and only rVV10 has long-range dispersion. Nothing relaxes, so it's more than a desorption energy.", "eV": {"r²SCAN": 7.96, "r²SCAN+rVV10": 8.18, "PBEsol": 7.94, "RPBE": 6.72, "HSE06": 8.06}, "the_methods": "agree that it costs energy", "spread_eV": 1.46, "spread_%_of_r²SCAN's": 18.4, "moments_in_r²SCAN_μB": {"free GeHO": 1, "the slab that is left": 1.0}}, "trials_in_r²SCAN": [{"kick_eV": 11.44, "outcome": "the Ge turned back", "after_fs": 298, "steps_calculated": 206, "highest_rise_of_the_group's_centre_Å": 5.67, "gained_by_changes_of_spin_state_eV": 0.02, "drift_of_the_total_energy_%_of_the_kick": 3.9}, {"kick_eV": 13.52, "outcome": "GeH leaves", "kicked_atoms_that_the_Ge_left_behind": ["O"], "after_fs": 264, "steps_calculated": 186, "highest_rise_of_the_group's_centre_Å": 8.07, "kinetic_energy_along_the_normal_eV": 0.71, "binding_that_remains_eV": 0.3, "spare_eV": 0.36, "gained_by_changes_of_spin_state_eV": 0.02, "drift_of_the_total_energy_%_of_the_kick": 0.8}, {"kick_eV": 14.3, "outcome": "GeH leaves", "kicked_atoms_that_the_Ge_left_behind": ["O"], "after_fs": 227, "steps_calculated": 160, "highest_rise_of_the_group's_centre_Å": 8.17, "kinetic_energy_along_the_normal_eV": 2.04, "binding_that_remains_eV": 0.22, "spare_eV": 1.76, "gained_by_changes_of_spin_state_eV": 0.02, "drift_of_the_total_energy_%_of_the_kick": 0.8}], "the_slowest_flight_that_left": {"about": "In r²SCAN, after the kick of 13.52 eV. The rise, the kinetic energy and the pull are along the normal, for the centre of mass of the kicked atoms with any ligands that hung on them, less any that have broken away. Their moment is that within the PAW spheres, which hold only part of it.", "columns": ["fs", "rise_Å", "kinetic_energy_eV", "the_cell's_potential_energy_eV", "pull_back_eV_per_Å", "moment_μB"], "rows": [[10.3, 0.54, 12.08, 1.25, 4.31, 0.0], [20.8, 1.05, 9.58, 3.2, 5.17, 0.0], [32.8, 1.56, 7.15, 3.92, 4.16, 0.0], [45.51, 2.03, 5.9, 3.94, 1.2, 0.03], [59.1, 2.51, 5.74, 4.34, -0.13, 0.01], [73.89, 3.03, 5.91, 4.98, -0.44, 0.0], [87.39, 3.52, 5.92, 5.52, 0.6, 0.0], [102.27, 4.03, 5.09, 6.36, 2.42, 0.01], [118.72, 4.54, 3.94, 6.34, 1.39, 0.03], [135.22, 5.01, 3.5, 6.7, 1.93, 0.07], [156.22, 5.53, 2.2, 7.18, 1.47, 0.15], [180.22, 6.01, 1.36, 7.87, 3.51, 0.16], [214.72, 6.5, 0.75, 8.52, 1.55, 0.18], [235.72, 7.67, 0.82, 8.59, 0.4, 0.28], [237.22, 7.69, 0.81, 8.57, 0.4, 0.28], [259.72, 8.01, 0.72, 9.1, 0.21, 0.3]], "hardest_pull_eV_per_Å": 5.21, "at_a_rise_of_Å": 0.98, "as_GeH_comes_clear": {"angle_from_the_normal_deg": 62, "kinetic_energy_of_its_sideways_motion_eV": 2.52, "kinetic_energy_of_its_rotation_and_vibration_eV": 0.01, "kinetic_energy_of_the_slab_eV": 1.2, "largest_move_of_an_atom_of_the_slab_Å": 3.45}}, "tests_of_the_method": {"The frozen removal energy in r²SCAN on a Γ-centred 3×3 mesh": {"eV": 7.96, "difference_eV": 0.0, "difference_%": 0.0}}, "structure": {"about": "In Å, with atoms counted from 0.", "cell": [[11.067, 0.0, 0.0], [0.0, 11.067, 0.0], [0.0, 0.0, 27.6]], "symbols": ["Si", "Si", "Ge", "Si", "Ge", "Si", "Ge", "Ge", "Ge", "Si", "Ge", "Si", "Si", "Si", "Ge", "Ge", "H", "H", "H", "H", "H", "H", "H", "H", "H", "H", "H", "H", "H", "H", "H", "H", "Si", "Ge", "Ge", "Si", "Ge", "Si", "Si", "Ge", "Si", "Ge", "Si", "Ge", "Si", "Ge", "Ge", "Si", "Ge", "Si", "Si", "Ge", "Si", "Ge", "Ge", "Si", "Si", "Ge", "Ge", "Ge", "Si", "Si", "Si", "Ge", "Si", "H", "O", "H", "O", "O", "O", "H", "H", "O", "O", "O", "O", "O", "O", "Ge", "Si", "Si", "Ge", "Si", "Ge", "Ge", "H", "H", "O", "H", "O", "O", "H", "O", "O", "O"], "positions": [[8.3, 5.533, 2.959], [0.0, 8.3, 2.959], [8.3, 0.0, 2.959], [0.0, 2.767, 2.959], [2.767, 5.533, 2.959], [5.533, 8.3, 2.959], [2.767, 0.0, 2.959], [5.533, 2.767, 2.959], [9.683, 4.15, 4.343], [1.383, 6.917, 4.343], [9.683, 9.683, 4.343], [1.383, 1.383, 4.343], [4.15, 4.15, 4.343], [6.917, 6.917, 4.343], [4.15, 9.683, 4.343], [6.917, 1.383, 4.343], [7.483, 4.721, 2.046], [9.133, 6.326, 2.044], [0.831, 9.102, 2.049], [10.237, 7.505, 2.044], [7.467, 10.225, 2.018], [9.121, 0.841, 2.006], [10.257, 1.954, 2.036], [0.807, 3.582, 2.037], [3.584, 6.371, 2.0], [1.93, 4.685, 2.029], [6.342, 9.119, 2.042], [4.724, 7.488, 2.036], [1.928, 10.234, 2.017], [3.598, 0.842, 2.015], [6.372, 3.599, 2.017], [4.704, 1.916, 2.021], [0.06, 5.529, 5.738], [2.706, 8.32, 5.686], [11.059, 0.012, 5.729], [2.757, 2.778, 5.714], [5.542, 5.517, 5.712], [8.272, 8.295, 5.677], [5.531, 11.091, 5.768], [8.356, 2.725, 5.816], [1.512, 4.222, 7.129], [4.161, 7.015, 7.066], [1.333, 9.655, 7.071], [4.112, 1.41, 7.186], [6.921, 4.135, 7.089], [9.627, 6.892, 7.042], [6.953, 9.691, 7.13], [9.69, 1.259, 7.217], [2.809, 5.668, 8.537], [5.664, 8.201, 8.455], [2.857, 10.785, 8.404], [5.516, 2.946, 8.62], [8.281, 5.456, 8.407], [10.909, 8.389, 8.455], [8.233, 11.135, 8.662], [0.425, 3.134, 8.913], [4.179, 9.376, 9.734], [6.811, 1.525, 10.069], [9.658, 4.222, 9.899], [1.092, 6.891, 9.854], [9.612, 9.71, 9.988], [2.127, 1.453, 10.792], [5.043, 0.74, 11.45], [8.346, 2.834, 11.364], [0.738, 10.399, 12.264], [9.27, 1.938, 12.212], [5.359, 0.707, 13.036], [5.416, -0.195, 13.409], [3.701, 1.659, 11.156], [1.33, 11.921, 12.066], [0.064, 10.263, 13.733], [-0.65, 10.858, 13.977], [0.211, 5.276, 12.503], [-0.211, 1.771, 8.271], [1.91, 9.286, 12.224], [4.808, -0.781, 10.947], [1.463, 2.809, 10.171], [1.955, 0.365, 9.616], [8.412, 8.924, 10.773], [4.68, 4.93, 9.999], [7.967, 7.544, 11.505], [5.918, 7.624, 13.827], [6.647, 6.496, 9.787], [10.583, 5.821, 11.311], [2.719, 8.074, 11.106], [3.78, 5.984, 12.095], [2.793, 5.134, 12.926], [7.578, 3.763, 12.326], [9.358, 6.772, 11.865], [4.2, 9.048, 14.201], [5.077, 9.034, 13.801], [6.373, 7.364, 15.363], [6.598, 6.467, 15.625], [7.202, 7.905, 12.877], [5.084, 6.35, 13.298], [-0.401, 10.24, 11.101]], "held_atoms": [0, 1, 2, 3, 4, 5, 6, 7, 8, 9, 10, 11, 12, 13, 14, 15, 16, 17, 18, 19, 20, 21, 22, 23, 24, 25, 26, 27, 28, 29, 30, 31], "kicked_atoms": [85, 86, 94], "direction_of_the_kick": [0, 0, 1], "moves_of_over_0.2_Å_by_the_end_of_the_trial_at_13.52_eV": {"Ge 41": [-0.1, -0.1, 0.2], "Si 42": [-0.01, -0.12, 0.18], "Ge 45": [-0.11, 0.0, 0.2], "Ge 46": [-0.17, -0.19, 0.13], "Si 47": [-0.12, -0.15, 0.12], "Ge 48": [-0.28, -0.07, 0.24], "Si 49": [-0.13, -0.12, 0.27], "Ge 51": [-0.04, -0.17, -0.27], "Si 52": [-0.15, -0.03, 0.17], "Ge 53": [0.01, -0.08, 0.36], "Ge 54": [-0.22, -0.13, 0.11], "Si 56": [-0.11, 0.11, 0.18], "Ge 59": [-0.16, -0.06, 0.62], "Si 60": [-0.26, -0.16, 0.47], "Si 64": [-0.33, 0.43, 0.26], "H 65": [-0.21, -0.13, -0.03], "O 66": [-0.04, 0.24, 0.13], "H 67": [0.44, 0.35, -0.01], "O 69": [-0.24, 0.36, 0.05], "O 70": [-0.21, 0.75, 0.29], "H 71": [-0.01, -0.53, 0.48], "H 72": [-0.22, -0.26, 0.48], "O 73": [-0.27, -0.07, 0.23], "O 74": [-0.33, 0.42, 0.16], "O 75": [-0.14, 0.11, 0.2], "O 78": [-0.19, -0.1, 0.66], "Ge 79": [-0.1, -0.29, -0.36], "Si 80": [-0.24, -0.21, 0.55], "Si 81": [0.38, 0.46, 1.09], "Ge 82": [-0.13, -0.12, 0.29], "Si 83": [-0.17, -0.24, 0.47], "Ge 84": [-0.34, 0.39, 0.23], "Ge 85": [2.99, 1.68, 8.09], "H 86": [5.12, 3.53, 6.74], "O 88": [-0.17, -0.21, 0.32], "H 89": [0.43, 0.59, 0.02], "O 90": [0.41, 0.51, 0.85], "O 91": [1.03, 1.51, 0.51], "H 92": [1.01, 3.3, -0.05], "O 93": [-0.13, -0.26, 0.58], "O 94": [0.74, 0.49, 2.34], "O 95": [-0.41, 0.19, 0.4]}}, "run_times": ["r²SCAN relaxation in VASP (96 atoms): 1,753 s on 32 vCPUs (AMD EPYC).", "single point in VASP (r²SCAN), 6 runs (93 to 96 atoms): 96 to 2,795 s each on 32 vCPUs (AMD EPYC, Intel Xeon).", "single points of a free atom or molecule in VASP, in several spin states (r²SCAN), 3 runs (2 to 3 atoms): 54 to 71 s each on 16 vCPUs (AMD EPYC).", "a leg of a r²SCAN trajectory in VASP, 24 runs (96 atoms): 1,712 to 6,300 s each on 32 vCPUs (AMD EPYC, Intel Xeon).", "single points in VASP (r²SCAN, r²SCAN+rVV10, PBEsol, RPBE), 2 runs (93 to 96 atoms): 158 to 439 s each on 32 vCPUs (AMD EPYC, Intel Xeon).", "single points of a free atom or molecule in VASP, in several spin states (r²SCAN, r²SCAN+rVV10, PBEsol, RPBE) (3 atoms): 91 s on 16 vCPUs (Intel Xeon).", "r²SCAN single point in VASP, with Bader's charges by critic2 (96 atoms): 160 s on 32 vCPUs (Intel Xeon).", "single points in VASP (r²SCAN, HSE06), 2 runs (93 to 96 atoms): 2,006 to 2,598 s each on 32 vCPUs (AMD EPYC, Intel Xeon).", "single points of a free atom or molecule in VASP, in several spin states (r²SCAN, HSE06) (3 atoms): 104 s on 16 vCPUs (Intel Xeon)."]}